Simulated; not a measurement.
{"formula": "ZrTaSb", "space_group": "I4/mmm", "property": "surface energy and work function", "of": {"face": "(1 1 0)", "terminations": ["ZrSb, with Ta at 1.46 Å beneath it as cut", "Ta, with ZrSb at 1.45 Å beneath it as cut"]}, "method": {"name": "r²SCAN on a slab", "program": "dft", "known_error": "In our r²SCAN tests, work functions were 0.2 eV too low on average and up to 0.7 (37 faces of 16 crystals), and five elements' mean surface energies within 21% of measurement; compounds' are untested."}, "notes": ["The surface stress is rough: in our test on one face of a metal, it went from 0.8 to 1.9 N/m with the mesh and the thickness.", "The cut breaks 9.2 Ta–Sb (2.92 Å), 9.2 Zr–Sb (2.94 Å), 9.2 Zr–Ta (3.20 Å) and 4.6 Ta–Ta (2.91 Å) bonds per nm², for the two new faces together.", "The slab's two sides differ, so its energy and stress are their means, and any pair of numbers is in the order of the terminations.", "The slab is bare and stoichiometric. A learned potential (PET-OMat) chose its cut and starting positions, from which r²SCAN relaxed it, with its middle held. A reconstruction may have been missed, and no other thickness was tried.", "The values leave out spin–orbit coupling."], "values": {"mean_surface_energy_J_per_m2": 1.54, "work_function_eV": [3.89, 4.02], "mean_tensile_surface_stress_averaged_over_directions_N_per_m": 1.8, "outer_atoms_move_out_from_slab_middle_A": [{"Zr": -0.23, "Sb": 0.15}, {"Ta": -0.24}]}, "structure": {"cell": {"a": 4.115, "c": 14.929}, "sites": [["Zr", "4e", 0, 0, 0.1646], ["Ta", "4c", 0, 0.5, 0], ["Sb", "4e", 0, 0, 0.3613]], "relaxed_in": "r²SCAN", "starting_structure": "a calculated one, made by putting other elements into a structure from the Materials Project or the Crystallography Open Database and relaxing it with the learned potential PET-OMat", "slab": {"atoms": 30, "thickness_A": 14.6, "surface_cell": {"a": 5.82, "b": 8.01, "gamma": 111.3}}}, "ground_state": {"method": "r²SCAN", "program": "dft", "energy_above_hull_meV_per_atom": 13, "magnetic_order": "none"}, "notes_on_the_results": {"notes": ["Another cut of this face gives 1.54 J/m²."]}, "run_times": {"this_property": ["The learned potential PET-OMat, first guess at the structure, which DFT may not use (6 atoms): 14 s on 4 vCPUs (AMD EPYC).", "The learned potential PET-OMat, screening and relaxations of candidate slabs, 3 runs (at most 112 atoms): from 43 s (1 face) to 1.8 min (12 faces) on 16 vCPUs, summing to 3.5 min.", "r²SCAN relaxation in a fixed cell (12 atoms, 81 k-points, cell with vacuum, 5 steps): 49 s on 4 vCPUs (Intel Xeon Platinum 8175M).", "r²SCAN relaxation in a fixed cell, 4 runs (cell with vacuum, 6 steps): from 94 s (30 atoms, 49 k-points) to 3.3 min (48 atoms, 25 k-points) on 16 vCPUs (Intel Xeon), summing to 9.9 min.", "r²SCAN single point, 3 runs: from 24 s (12 atoms, 196 k-points, cell with vacuum) to 3.0 min (6 atoms, 1,666 k-points) on 4 vCPUs (Intel Xeon), summing to 5.8 min.", "r²SCAN single point, 6 runs: from 67 s (12 atoms, 920 k-points) to 2.8 min (48 atoms, 49 k-points, cell with vacuum) on 16 vCPUs, summing to 10 min.", "r²SCAN single point (6 atoms, 1,764 k-points): 36 s on 4 vCPUs (Intel Xeon 6975P-C).", "Together these used 6.8 vCPU-hours.", "These runs were for 5 cuts of its faces together."]}}